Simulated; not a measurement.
{"formula": "SrFe(PO4)F2", "space_group": "P2_1/c", "property": "phonon spectrum", "method": {"name": "harmonic phonons by finite displacements in r²SCAN+U", "program": "The DFT code for the forces and phonopy 4.13 for the interpolation, with our own scripts for the force constants and sums", "known_error": "In our tests of r²SCAN on magnetic insulators, mostly with a U, the highest optical frequency at Γ, without any longitudinal shift, was typically 1% from the measured one and at worst 35% (17 crystals), and the entropy, which lacks the spins' part, up to 22% too low (4)."}, "notes": ["The force constants are from frozen waves at 8 distinct wavevectors, on a superlattice that is at least 10 Å across.", "Its magnetic state has less symmetry than its space group, as has any distortion that comes with it, which can split modes, and where it makes two kinds of one named point, the softer is listed.", "The LO–TO splitting is from Born charges and ε∞ found by perturbation theory with PBEsol+U, on the crystal as relaxed in PBEsol+U, with a U of 3.5 eV on Fe, so the longitudinal modes and the highest frequency are less sure than the rest.", "The sums over the modes are given whether or not the crystal survives to each temperature, and leave out anharmonicity, thermal expansion and the spins' part.", "An instability between the calculated wavevectors could be missed, as could a weak one to a uniform strain.", "The Debye temperature is that of a Debye spectrum with the same mean frequency, and can lie far from the usual one, which rests on the sound waves.", "The dispersion's lines are in the reciprocal axes of the conventional cell, and run from Γ up to the wave that doubles the primitive cell. A point with * is interpolated, which is least sure for the lowest branches, and can make a real mode imaginary. At ζ = 0 the longitudinal modes have their shift for that direction. Only the lowest and the highest modes are listed, and … stands for the rest.", "Wavevectors q are in the reciprocal axes of the conventional cell.", "The remaining notes are on the crystal's structure and ground state.", "In our tests on oxides, the gap in r²SCAN with a U missed measured ones by 0.5 eV on average, and was about as often too wide as too narrow.", "r²SCAN+U can choose the wrong magnetic order, or give one to a crystal that really has none."], "values": {"has_imaginary_modes": false, "highest_frequency_cm-1": 1153, "optical_frequencies_at_gamma_cm-1": [46, 62, 64, 70, 71, 81, 88, 93, 95, 100, 122, 125, 126, 127, 130, 137, 137, 139, 146, 147, 148, 159, 162, 167, 169, 171, 173, 176, 180, 180, 191, 201, 205, 205, 206, 208, 209, 234, 235, 243, 247, 251, 252, 266, 267, 271, 272, 273, 280, 289, 293, 294, 305, 314, 321, 331, 338, 363, 379, 385, 390, 402, 412, 412, 421, 422, 437, 440, 447, 447, 449, 457, 473, 492, 497, 498, 499, 529, 537, 550, 552, 589, 591, 595, 596, 606, 615, 623, 633, 924, 925, 925, 925, 967, 981, 984, 987, 1021, 1021, 1061, 1063, 1109, 1120, 1125, 1152], "frequencies_at_zone_boundary_cm-1": {"q = (0, 1/2, 0)": [32, 32, 44, 44, 63, 63, 71, 71, 75, 75, 95, 95, 104, 104, 126, 126, 128, 128, 134, 134, 146, 146, 158, 158, 163, 163, 171, 171, 178, 178, 182, 182, 190, 190, 204, 204, 205, 205, 209, 209, 234, 234, 245, 245, 252, 252, 269, 269, 271, 271, 276, 276, 292, 292, 299, 299, 318, 318, 334, 334, 381, 381, 388, 388, 407, 407, 414, 414, 432, 432, 443, 443, 453, 453, 478, 478, 494, 494, 498, 498, 539, 539, 551, 551, 590, 590, 596, 596, 610, 610, 636, 636, 925, 925, 925, 925, 981, 981, 986, 986, 1021, 1021, 1062, 1062, 1122, 1122, 1153, 1153], "q = (0, 0, 1/2)": [56, 56, 66, 66, 72, 72, 81, 81, 93, 93, 99, 99, 112, 112, 127, 127, 130, 130, 131, 131, 144, 144, 149, 149, 155, 155, 160, 160, 174, 174, 179, 180, 200, 200, 205, 205, 210, 210, 219, 219, 237, 237, 248, 248, 261, 261, 264, 264, 272, 272, 275, 275, 283, 283, 304, 304, 339, 339, 349, 349, 357, 357, 367, 367, 398, 398, 418, 418, 422, 422, 450, 450, 461, 461, 466, 466, 492, 492, 518, 518, 540, 540, 552, 552, 587, 587, 599, 599, 620, 620, 623, 623, 925, 925, 928, 928, 973, 973, 991, 991, 1043, 1043, 1069, 1069, 1113, 1113, 1144, 1144], "q = (1/2, 0, 0)": [58, 66, 71, 86, 88, 90, 90, 96, 96, 103, 104, 111, 118, 122, 129, 134, 141, 143, 144, 147, 151, 157, 162, 164, 169, 173, 180, 182, 184, 192, 194, 194, 199, 200, 205, 207, 219, 222, 223, 235, 237, 241, 241, 242, 259, 262, 265, 269, 269, 278, 279, 280, 281, 283, 290, 294, 329, 335, 343, 351, 354, 363, 365, 372, 392, 393, 402, 403, 405, 410, 445, 451, 453, 453, 463, 470, 506, 509, 516, 526, 526, 527, 552, 555, 592, 592, 602, 607, 613, 614, 620, 621, 928, 937, 942, 950, 977, 984, 987, 989, 1032, 1032, 1082, 1097, 1115, 1116, 1118, 1122], "q = (1/2, 1/2, 0)": [60, 60, 79, 79, 88, 88, 94, 94, 101, 101, 113, 113, 122, 122, 126, 126, 134, 134, 147, 147, 157, 157, 166, 166, 173, 173, 182, 182, 186, 186, 195, 195, 199, 199, 206, 206, 220, 220, 227, 227, 238, 238, 244, 244, 259, 259, 269, 269, 273, 273, 280, 280, 280, 280, 293, 293, 330, 330, 349, 349, 358, 358, 369, 369, 393, 393, 402, 402, 408, 408, 441, 441, 460, 460, 467, 467, 506, 506, 522, 522, 527, 527, 553, 553, 592, 592, 604, 604, 614, 614, 620, 620, 931, 931, 947, 947, 980, 980, 988, 988, 1032, 1032, 1090, 1090, 1108, 1108, 1127, 1127], "q = (0, 1/2, 1/2)": [60, 60, 63, 63, 66, 66, 80, 80, 94, 94, 102, 102, 112, 112, 121, 121, 133, 133, 140, 140, 146, 146, 149, 149, 154, 154, 158, 158, 172, 172, 177, 177, 200, 200, 204, 204, 211, 211, 219, 219, 238, 238, 247, 247, 261, 261, 265, 265, 273, 273, 276, 276, 281, 281, 302, 302, 339, 339, 352, 352, 356, 356, 366, 366, 400, 400, 419, 419, 421, 421, 451, 451, 453, 453, 467, 467, 498, 498, 517, 517, 539, 539, 553, 553, 588, 588, 598, 598, 621, 621, 623, 623, 925, 925, 928, 928, 974, 974, 991, 991, 1046, 1046, 1061, 1061, 1117, 1117, 1144, 1144], "q = (1/2, 1/2, 1/2)": [60, 60, 76, 76, 78, 78, 93, 93, 107, 107, 109, 109, 116, 116, 134, 134, 137, 137, 142, 142, 156, 156, 158, 158, 166, 166, 176, 176, 182, 182, 183, 183, 195, 195, 202, 202, 216, 216, 228, 228, 244, 244, 249, 249, 259, 259, 266, 266, 276, 276, 286, 286, 287, 287, 302, 302, 302, 302, 335, 335, 368, 368, 385, 385, 388, 388, 416, 416, 420, 420, 447, 447, 460, 460, 474, 474, 492, 492, 512, 512, 525, 525, 553, 553, 595, 595, 606, 606, 615, 615, 620, 620, 934, 934, 943, 943, 972, 972, 994, 994, 1025, 1025, 1095, 1095, 1111, 1111, 1133, 1133], "q = (1/2, 0, 1/2)": [63, 63, 74, 74, 80, 80, 92, 92, 107, 107, 111, 111, 119, 119, 129, 129, 134, 134, 138, 138, 157, 157, 160, 160, 167, 167, 178, 178, 181, 181, 184, 184, 198, 198, 202, 202, 214, 214, 228, 228, 244, 244, 252, 252, 255, 255, 268, 268, 274, 274, 282, 282, 288, 288, 300, 300, 308, 308, 334, 334, 368, 368, 385, 385, 388, 388, 415, 415, 422, 422, 451, 451, 460, 460, 474, 474, 486, 486, 514, 514, 525, 525, 553, 553, 598, 598, 602, 602, 616, 616, 620, 620, 934, 934, 943, 943, 971, 971, 995, 995, 1024, 1024, 1097, 1097, 1111, 1111, 1131, 1131]}, "dispersion_cm-1": {"(ζ, 0, 0)": {"ζ = 0": [0, 0, 0, 46, 62, 64, 70, 81, 87, 88, 93, 96, 100, 122, 126, 127, 130, "…", 1063, 1109, 1120, 1131, 1152], "ζ = 1/4*": [45, 57, 64, 66, 73, 79, 88, 94, 97, 103, 106, 115, 116, 119, 122, "…", 1088, 1110, 1113, 1125, 1141], "ζ = 1/2": [58, 66, 71, 86, 88, 90, 90, 96, 97, 103, 104, 111, 118, 122, 129, 134, "…", 1097, 1115, 1116, 1118, 1122]}, "(0, ζ, 0)": {"ζ = 0": [0, 0, 0, 49, 62, 64, 70, 71, 82, 88, 93, 95, 100, 122, 125, 126, 129, "…", 1063, 1120, 1125, 1149, 1152], "ζ = 1/4*": [17, 23, 37, 44, 59, 64, 69, 71, 73, 94, 94, 96, 97, 115, 124, "…", 1063, 1120, 1124, 1151, 1153], "ζ = 1/2": [32, 32, 44, 44, 63, 63, 71, 71, 75, 75, 95, 95, 103, 103, 126, 126, 128, 128, 134, 134, 146, 146, 158, 158, 163, 163, 171, 171, 178, 178, "…", 986, 986, 1021, 1021, 1062, 1062, 1122, 1122, 1153, 1153]}, "(0, 0, ζ)": {"ζ = 0": [0, 0, 0, 46, 62, 64, 70, 75, 81, 88, 93, 98, 100, 122, 125, 127, 129, "…", 1067, 1109, 1120, 1136, 1152], "ζ = 1/4*": [37, 38, 59, 61, 65, 69, 78, 79, 82, 89, 93, 99, 111, 114, 122, "…", 1071, 1110, 1117, 1140, 1149], "ζ = 1/2": [56, 56, 66, 66, 72, 72, 81, 81, 93, 93, 99, 99, 112, 112, 127, 127, 130, 130, 131, 131, 144, 144, 149, 149, 155, 155, 160, 160, "…", 991, 991, 1043, 1043, 1069, 1069, 1113, 1113, 1144, 1144]}}, "density_of_states": {"bin_width_cm-1": 100, "percent_of_modes": [9, 23, 19, 10, 11, 8, 5, 0, 0, 7, 4, 4]}, "mean_frequency_cm-1": 402, "mean_frequency_by_element_cm-1": {"Sr": 112, "Fe": 269, "P": 638, "O": 501, "F": 299}, "debye_temperature_of_the_mean_frequency_K": 772, "widest_gap_cm-1": 284, "branch_groups": [{"branches": 84, "range_cm-1": [0, 557], "kinetic_energy_percent": {"O": 37, "F": 28, "Sr": 14, "Fe": 14}}, {"branches": 8, "range_cm-1": [580, 637], "kinetic_energy_percent": {"O": 71, "P": 23}}, {"branches": 16, "range_cm-1": [921, 1153], "kinetic_energy_percent": {"O": 69, "P": 31}}], "zero_point_energy_meV_per_atom": 74.8, "vibrational_free_energy_meV_per_atom": {"50 K": 75, "100 K": 73, "200 K": 63, "298 K": 46, "600 K": -41, "1000 K": -210}, "vibrational_entropy_J_per_K_mol_atoms": {"50 K": 1.5, "100 K": 5.4, "200 K": 13.4, "298 K": 20.0, "600 K": 34.4, "1000 K": 46.3}, "isochoric_heat_capacity_J_per_K_mol_atoms": {"50 K": 3.3, "100 K": 8.3, "200 K": 14.8, "298 K": 18.2, "600 K": 22.4, "1000 K": 23.9}, "isochoric_specific_heat_at_298_K_J_per_g_K": 0.592, "mean_on_site_force_constant_N_per_m": {"Sr": 83, "Fe": 300, "P": 997, "O": 334, "F": 117}, "rms_displacement_along_one_axis_at_298_K_Å": {"Sr": 0.106, "Fe": 0.073, "P": 0.071, "O": 0.099, "F": 0.099}, "rms_displacement_along_one_axis_at_0_K_Å": {"Sr": 0.046, "Fe": 0.039, "P": 0.04, "O": 0.06, "F": 0.061}, "rms_displacement_by_axis_at_298_K_Å": {"Sr": {"a": 0.12, "b": 0.098, "c": 0.087}, "Fe": {"a": 0.073, "b": 0.076, "c": 0.068}, "P": {"a": 0.066, "b": 0.074, "c": 0.068}, "O": {"a": 0.096, "b": 0.097, "c": 0.097}, "F": {"a": 0.106, "b": 0.097, "c": 0.093}}}, "structure": {"cell": {"a": 5.212, "b": 12.235, "c": 7.761, "beta": 117.8}, "sites": [["Sr", "4e", 0.1458, 0.2056, 0.6877], ["Fe", "2a", 0, 0, 0], ["Fe", "2d", 0.5, 0, 0.5], ["P", "4e", 0.3691, 0.6153, 0.3044], ["O", "4e", 0.2213, 0.6026, 0.4345], ["O", "4e", 0.2638, 0.7195, 0.1869], ["O", "4e", 0.2964, 0.1224, 0.0566], ["O", "4e", 0.3146, 0.5144, 0.1715], ["F", "4e", 0.1621, 0.5585, 0.7714], ["F", "4e", 0.3304, 0.1454, 0.4473]], "relaxed_in": "r²SCAN+U (U = 2.5 eV on Fe)", "starting_structure": "a measured one from the Crystallography Open Database"}, "ground_state": {"method": "r²SCAN+U", "program": "dft", "energy_above_hull_meV_per_atom": 0, "magnetic_order": "antiferromagnetic"}, "notes_on_the_results": {"notes": ["The optical frequencies at Γ are without the shift of the longitudinal modes, which takes none above the highest.", "The zone's boundary is listed only where a wave doubles the cell. The softest mode there has 33% of its kinetic energy on Sr, 23% on O, 20% on Fe, 14% on F and 10% on P, and moves the atoms mostly along a.", "The forces are those of its calculated antiferromagnetic order at 0 K."]}, "run_times": {"this_property": ["r²SCAN+U single point, 488 runs (spin-polarised): from 29 s (72 atoms, 24 k-points) to 2.9 min (144 atoms, 12 k-points) on 16 vCPUs, summing to 12 h.", "PBEsol+U single point, 2 runs (72 atoms, spin-polarised): 36 s (12 k-points) and 69 s (48 k-points) on 16 vCPUs (AMD EPYC).", "PBEsol+U relaxation (72 atoms, 12 k-points, spin-polarised, 6 steps): 96 s on 16 vCPUs (AMD EPYC).", "PBEsol+U single point with band energies, 3 runs (72 atoms, 48 k-points, spin-polarised): from 2.8 min (bands at 22 k-points) to 5.8 min (bands at 55 k-points) on 16 vCPUs (AMD EPYC), summing to 12 min.", "PBEsol+U DFPT permittivity and Born charges with their ground state (72 atoms, 20 k-points, further k-points of its own for the field's response, spin-polarised): 4.0 min on 16 vCPUs (AMD EPYC).", "phonopy, phonon spectrum and thermal properties from given force constants (36 atoms): 28 s on 4 vCPUs (Intel Xeon).", "phonopy, phonon density of states from given force constants (36 atoms): 7 s on 4 vCPUs (Intel Xeon).", "phonopy, phonon dispersion from given force constants (36 atoms): 2 s on 4 vCPUs (Intel Xeon).", "Together these used 198 vCPU-hours."]}}